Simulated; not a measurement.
{"formula": "ZnGeP2", "space_group": "I-42d", "property": "barrier to an ion's migration", "of": {"ion": "Zn", "charge": 2, "mechanism": "interstitial", "path": "the easiest"}, "method": {"name": "HSE06 in a supercell, on paths from nudged elastic bands in the learned potential PET-MAD", "program": "The DFT code, with UPET 0.3.1 and ASE 3.30 for the paths", "known_error": "In our tests on 21 barriers of charged defects in insulators, nearly all of them vacancies, HSE06 missed the measured one by 0.16 eV on average and was too low in 17, where r²SCAN missed by 0.13 eV."}, "notes": ["The barrier is the least energy, above the lowest form of one isolated interstitial, at which the hops that were found join into an endless path. The energy to make the interstitial, its binding to other defects, and zero-point motion are left out.", "The supercell has 64 atoms and repeats every 10.9 Å, with the crystal's lattice held. The interstitial is made by adding Zn²⁺, against a uniform background charge, so no polaron goes with it. The lattice is r²SCAN's, and HSE06's own could give another barrier. The potential has no notion of charge, so its own energies may be those of another charge.", "The potential's own values, the hops' lengths and the size corrections come from structures that the learned potential PET-MAD relaxed and DFT didn't. The potential was trained on r²SCAN, and has no notion of charge.", "Each energy has its own size correction, for the strain between the defect and its periodic copies, which the potential finds in a cell of 320 atoms.", "HSE06 samples the supercell's whole zone with one special k-point.", "Fixed settings of the search for hops, unless a run says otherwise: BFGS relaxes the defect's forms to 0.015 eV/Å or for 150 steps, whichever comes first. A band starts with 5 to 9 images between its ends, and has springs of 1 eV/Å² and the improved tangent. FIRE moves it to 0.3 eV/Å or for 25 steps, and then, with its top image climbing and looser limits for the others, to 0.04 eV/Å or for 80 steps. A band that passes a resting place is split there. A top image that hasn't settled is then moved on its own, by BFGS. A hop is given up if its ends relax to other places, if over 0.12 eV/Å is left on its top image, or if an atom jumps over 2.2 Å between images. In a larger cell BFGS relaxes each form and saddle to 0.01 eV/Å or for 110 steps, with a saddle kept from moving along its band. Any band still running 120 minutes into the search is stopped, and so is any relaxation at 180 minutes.", "Fixed settings of DFT's correction of a hop: it takes up to 10 quasi-Newton steps, which start from the potential's force constants and move no atom over 0.2 Å. They end once the next is predicted to change the energy by under 0.02 eV, or 0.06 after the last that is allowed, and that change is added. A saddle whose first forces reach 0.15 eV/Å (rms) is also tested by a step off it, if any step is left. HSE06 takes its own such steps after the semilocal functional's, from that one's geometry and force constants wherever it has settled the cell.", "The remaining notes are on the crystal's structure and ground state.", "The gap in r²SCAN is typically 20 to 30% too narrow, by our tests."], "caution": "Some of these results are doubtful; see the notes after them.", "structure": {"cell": {"a": 5.447, "c": 10.73}, "sites": [["Zn", "4a", 0, 0, 0], ["Ge", "4b", 0, 0, 0.5], ["P", "8d", 0.2542, 0.25, 0.125]], "relaxed_in": "r²SCAN", "starting_structure": "a measured one from the Crystallography Open Database"}, "values": {"barrier_eV": 0.4, "path_crosses_the_crystal": "along a, or along a like direction in a separate row", "hops_calculated_in_DFT": [{"between": "form A and form B", "length_Å": 2.09, "saddle_above_the_lowest_form_eV": 0.4}], "energy_above_the_lowest_form_eV": {"form A": 0.0, "form B": 0.38}, "neighbours_of_the_moving_ion": {"at_the_limiting_saddle": "3 P at 2.35 to 2.41 Å and 1 Ge at 2.65 Å", "nearest_other_atom_there": "Zn at 2.42 Å", "nearest_P_there_had_they_not_moved": "2.20 to 2.39 Å"}, "size_correction_in_the_barrier_eV": 0.01, "by_the_learned_potential_alone": {"barrier_eV": 0.43, "energies_along_the_limiting_hop_without_size_correction_eV": [0.0, 0.12, 0.3, 0.41, 0.43, 0.42, 0.39], "limiting_hop_bows_by_Å": 0.0}}, "ground_state": {"method": "r²SCAN", "program": "dft", "energy_above_hull_meV_per_atom": 0, "magnetic_order": "none"}, "notes_on_the_results": {"notes": ["As the potential relaxes it, without DFT, the interstitial can rest in several forms. Form A is at (0.00, 0.00, 0.24), with 4 P at 2.39 Å and 3 Ge at 2.88 to 2.93 Å. Form B, which is 0.42 eV higher, is at (0.25, 0.32, 0.37), with 5 P at 2.46 to 2.75 Å, 2 Ge at 2.72 Å and 2 Zn at 2.40 Å.", "For comparison, r²SCAN by the DFT code puts the limiting saddle 0.36 eV above the same form of the interstitial, with the same correction for the cell's size, where HSE06 has 0.40. The semilocal functional's forces were already small for the interstitial, which it left as the potential had relaxed it.", "On the interstitial as the potential had relaxed it, HSE06 found forces of 0.16 eV/Å (rms), and took 1 step, which moved atoms by up to 0.05 Å. On the saddle as r²SCAN had relaxed it, HSE06 found forces of 0.13 eV/Å (rms), and took 1 step, which moved atoms by up to 0.07 Å.", "HSE06's barrier was sought only for the easiest path. In the semilocal functional, the easiest path takes 0.38 eV, and joining hops into one network in all three directions takes 0.64 eV, by a calculation that rests partly on structures which only the potential relaxed.", "In the supercell the potential has 0.43 eV for the saddle that limits its own easiest path, and on the same structures, with no atom moved, a second potential, PET-OMat, has 0.43 eV.", "The search follows a limited number of forms and hops, and can miss a lower path. Of 11 candidate hops, 9 were followed to a saddle, and 1 of those proved to be several hops in a row.", "The remaining notes are on the crystal's structure and ground state.", "Learned potentials relaxed some other structures of this formula and put them higher, and DFT didn't calculate them, so one may still be lower."]}, "run_times": {"this_property": ["HSE06 single point, 7 runs: from 10 s (8 atoms, 32 k-points) to 1.9 min (65 atoms, 1 k-point, charged cell) on 16 vCPUs (AMD EPYC), summing to 10 min.", "r²SCAN single point, 5 runs: from 2 s (8 atoms, 32 k-points) to 27 s (65 atoms, 1 k-point, charged cell) on 4 vCPUs (AMD EPYC), summing to 1.8 min.", "The learned potential PET-MAD, relaxations and nudged elastic bands for an interstitial's hops (65 atoms, at least 9 paths, minima and saddles relaxed again with 321 atoms): 7.5 min on 16 vCPUs (AMD EPYC).", "The learned potential PET-MAD, finite-difference Hessian to precondition DFT's steps, 3 runs (65 atoms): 40 to 41 s each on 4 vCPUs (Intel Xeon), summing to 2.0 min.", "Together these used 4.9 vCPU-hours."]}}